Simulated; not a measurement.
{"formula": "AgS4", "space_group": "C2/m", "property": "plasma frequency and Fermi velocity", "method": {"name": "r²SCAN+rVV10", "program": "The DFT code and BoltzTraP2 26.3.1", "known_error": "In our tests on 28 metals, its plasma frequencies missed the measured ones by 13% in the median and were mostly too high, most of all in the magnets Fe and FeSn, at 1.7 and 2.6 times the measured."}, "notes": ["BoltzTraP2 interpolated the bands from 1334 irreducible k-points. The sums over the Fermi surface are at 300 K, without spin–orbit coupling. The plasma frequency is Drude's, unscreened. All electrons are taken to have one mean free path λ, which isn't calculated. Correlations that make electrons heavier are left out."], "values": {"plasma_frequency_eV": 2.45, "rms_fermi_velocity_1e5_m_per_s": 5.37, "resistivity_times_mean_free_path_1e-16_ohm_m2": 44.8, "lowest_plasma_frequency_eV": 0.59, "highest_plasma_frequency_eV": 3.73, "resistivity_times_mean_free_path_along_best_axis_1e-16_ohm_m2": 19.1, "resistivity_times_mean_free_path_along_worst_axis_1e-16_ohm_m2": 607}, "structure": {"cell": {"a": 9.271, "b": 3.885, "c": 7.974, "beta": 125.04}, "sites": [["Ag", "2a", 0, 0, 0], ["S", "4i", 0.3974, 0, 0.522], ["S", "4i", 0.4642, 0, 0.1717]], "relaxed_in": "r²SCAN+rVV10", "starting_structure": "a calculated one from the Alexandria database"}, "ground_state": {"method": "r²SCAN+rVV10", "program": "dft", "energy_above_hull_meV_per_atom": 110, "magnetic_order": "none"}, "notes_on_the_results": {"notes": ["The plasma frequency is 3.73 eV along b, 1.92 along c and 0.59 normal to the bc plane, with a root mean square of 2.45. On their own k-mesh, these sums have 0.19 states per eV and atom at the Fermi level.", "The resistivity times λ is 19.1 × 10⁻¹⁶ Ω m² along b, 77.6 along c and 607 normal to the bc plane, with a harmonic mean of 44.8."]}, "run_times": {"this_property": ["r²SCAN+rVV10 single point with band energies, 5 runs (5 atoms, 400 k-points): from 5 s (bands at 320 k-points) to 9 s (bands at 1,334 k-points) on 16 vCPUs, summing to 34 s.", "BoltzTraP2, band interpolation and Boltzmann transport, 3 runs (5 atoms, 2 bands): from 3 s (466 irreducible k-points) to 7 s (1,334 irreducible k-points) on 4 vCPUs (Intel Xeon), summing to 14 s.", "Together these used 10 vCPU-minutes."]}}